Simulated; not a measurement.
{"formula": "Ba2SnO4", "space_group": "I4/mmm", "property": "point defect", "of": {"defect": "Gd on Ba's site"}, "method": {"name": "HSE06 supercell at one k-point, with the atoms held where r²SCAN left them after a search in PBEsol, and corrected for its size, with the 4f electrons of Gd held in the core, as many as Gd³⁺ has", "program": "VASP 6.6.1, with our DFT code for the band gap and the permittivities, and pydefect 0.10.1 for the correction", "known_error": "This sort of defect wasn't checked systematically, but donors' levels deeper than 0.1 eV were 0.3 eV from measured ones on average, and anion vacancies' 0.5 eV; any level at which the 4f shell of Gd gains or loses an electron is missing, and so is any charge that needs one."}, "notes": ["Charges from +1 to −1 were calculated, in a supercell of 63 atoms whose images lie 11.1 Å apart. There, at one k-point, VASP relaxed nine defect structures with PBEsol, and then, with r²SCAN, the best at each charge that the defect held. A relaxation stops, often at its first step in the second functional, once it is predicted to gain under 4 meV more in the first or 8 meV in the second, and that gain is counted. One that runs out of steps may have up to 50 meV left. The size correction (after Kumagai and Oba) uses a static permittivity of 12.9 to 19.6 by axis.", "VASP then ran HSE06 on three of the defect's structures and on the perfect cell, with the atoms held. Those are the states that were stable in r²SCAN or might become so, and the hybrid hasn't tested any other charge. The valence-band top is the perfect cell's highest level, moved by r²SCAN's step from its k-point to the true top, and the gap of 4.4 eV is HSE06's by our DFT code. These values leave out spin–orbit coupling, which hardly changes the ground state's gap.", "The 4f electrons of Gd are held in the core, so any band edge, level or trapping that they would bring is left out.", "This Gd has its usual valence at a charge of +1, so at −1 the last electrons may be trapped on the host's atoms beside it. Only the nearest neighbours are listed, so longer bonds may be left out.", "The remaining notes are on the crystal's structure and ground state.", "The gap in r²SCAN is typically 20 to 30% too narrow, by our tests."], "caution": "Some of these results are doubtful; see the notes after them.", "values": {"host_band_gap_eV": 4.37, "stable_charges": [1, -1], "transition_levels": [{"charges": "+1/-1", "above_valence_band_eV": 3.93, "below_conduction_band_eV": 0.44}]}, "structure": {"cell": {"a": 4.159, "c": 13.311}, "sites": [["Ba", "4e", 0, 0, 0.3538], ["Sn", "2a", 0, 0, 0], ["O", "4c", 0, 0.5, 0], ["O", "4e", 0, 0, 0.1552]], "relaxed_in": "r²SCAN", "starting_structure": "a measured one from the Crystallography Open Database"}, "ground_state": {"method": "r²SCAN", "program": "our DFT code", "energy_above_hull_meV_per_atom": 0, "magnetic_order": "none"}, "notes_on_the_results": {"notes": ["As the Fermi level rises through the gap, the defect's charge goes from +1 to −1. (+1/−1) lies 3.93 eV above the valence-band top and 0.44 eV below the conduction-band bottom. It takes more than one electron at once (negative U), and there the charge 0 lies 0.15 eV higher.", "Counting from the valence-band top, the study from r²SCAN's energies, in the same gap, has (+1/−1) at 4.02 eV.", "At a charge of +1, it has 9 O at 2.55 to 2.67 Å, where Ba had 9 O at 2.64 to 2.94 Å. At a charge of −1, it has 7 O at 2.06 to 2.57 Å, where Ba had 9 O at 2.64 to 2.94 Å, and lies 0.4 Å off the site, and one O atom has moved 0.9 Å towards the defect's site.", "HSE06 often makes so wide a gap too narrow, by a few tenths of an eV or, in the widest, by over 2 eV, so levels may lie further from one edge or both than is given, and one just inside the true gap may be missed."]}, "run_times": {"this_property": ["Our DFT code, r²SCAN single point (7 atoms, 72 k-points): 4 s on 4 vCPUs (Intel Xeon).", "Our DFT code, HSE06 single point with band energies (7 atoms, 75 k-points, bands at 4 k-points): 42 s on 16 vCPUs (Intel Xeon).", "Our DFT code, r²SCAN single point with band energies (7 atoms, 147 k-points, bands at 4 k-points): 4 s on 4 vCPUs (Intel Xeon).", "Our DFT code, r²SCAN DFPT Γ-point phonons, permittivity and Born charges with their ground state (7 atoms, 72 k-points, 72-point k-mesh for the field's response in a reduced basis): 4.4 min on 4 vCPUs (Intel Xeon).", "pydefect, finite-size charge corrections, 11 runs: 2 to 3 s each on 4 vCPUs, summing to 27 s.", "Its runs, timed or not, include those on the perfect crystal, and the semilocal search for the defect's structures."]}}